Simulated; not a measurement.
{"step": "Al(CH3CH(CH2)CH3)(Cp)* → Al(CH3CH(CH2)CH3)* + (Cp)*", "abbreviations": {"CH3CH(CH2)CH3": "isobutyl, C4H9", "Cp": "cyclopentadienyl, C5H5"}, "face": "θ-CuAl₂(101)", "about": "Part of a network of reactions for the thermal atomic layer deposition of CuAl2 on itself. The slab was cut from the crystal at rev-vdW-DF2's lattice (a = 6.044, c = 4.870 Å), and is 6.3 Å thick, with its lowest 42% of atoms held and Al and Cu outermost. In rev-vdW-DF2 its surface energy is 20% above that of the lowest face that was tried, (001), at chemical potentials midway between those of the film's equilibria with its two neighbouring solids. In rev-vdW-DF2's tests of this slab with Cl, CO and an adatom, a finer k-mesh than the energies' moved an energy of adsorption by up to 0.03 eV (2.5%), a wider cell (where the site was the same) by 0.01 eV (1.1%), and more held layers by 0.11 eV (10.4%), where the percentages are of those energies' mean size. By rev-vdW-DF2's static energies this ending would take up more Al even at the film's Al-poor limit, so a lone fragment here binds to a face that would probably be partly covered. The film is taken to be this form of the crystal, though it may grow in another, or be amorphous.", "method": "Plane-wave PAW DFT in our DFT code. rev-vdW-DF2 made the structures and vibrations, from starts that learned potentials proposed, and r²SCAN+rVV10, optB88-vdW and RPBE are single points on those structures. optB88-vdW is close kin to rev-vdW-DF2, so their agreement shows little, and RPBE has no dispersion, so it binds large fragments too weakly. A star marks what is adsorbed. Each fragment is alone in its cell on a clean face, where a film that grows is crowded and rough. Energies are electronic, with no zero-point energy unless they say so. The slab is Al64Cu32, with its lowest 40 atoms held, in a cell of 1.88 nm² by 25 Å, with a dipole correction. Its k-mesh is 2×2 shifted for structures and 2×2 shifted for energies, which are extrapolated from a Gaussian smearing of 0.2 eV. Each energy had a search for lower electronic states. rev-vdW-DF2's also tested for a magnet, and the other methods have spin only where it found one. Wavenumbers are with the slab held still, so by the reduced mass the stretch of a bond to one of its atoms is too low, by up to about half where that atom is much the lighter. Reactants and products are each at their lowest found, and apart, from runs that aren't among those timed here. Atoms count as bonded within 1.22 times the sum of their covalent radii plus 0.1 Å, and hollows of different stacking aren't told apart.", "search": "The learned potential PET-MAD began 32 scans, and refined the lowest, which it also tried at 24 other places. Another learned potential climbed from 32 copies of the lowest tops. DFT tried 4 of the lowest paths, and a lower one may exist. Moves between sites and conformers are taken to be faster than the step. One calculator jumped between all these structures, which is the likely cause of any warning on its trajectory's energy.", "known_errors": ["Against 15 barriers of small molecules on Ru, Rh, Ir and NiAl, derived from measurements (three are those of functionals that match molecular beams, one of them RPBE), the mean absolute error was 0.41 eV (46% of the mean size) in rev-vdW-DF2, 0.50 (55%) in r²SCAN+rVV10, 0.35 (39%) in optB88-vdW and 0.16 (18%) in RPBE. On average rev-vdW-DF2 put the 7 from the gas 0.56 eV (77%) too low, the 5 splittings on the surface 0.29 eV (31%) too low and the 3 recombinations 0.28 eV (22%) too high. In rev-vdW-DF2, 29 differences between them of over 0.2 eV (0.87 on average) were 58% off, and 86% had the right sign. So rev-vdW-DF2 missed our pass mark (0.2 eV and 25%, with differences under 50% off and 85% right in sign). RPBE met it. Trends between faces are barely tested. No measured case had a halogen, a precursor or a large ligand, or was on Mo or a silicide.", "In all 26 whole reactions that were checked against tabulated enthalpies (of metal halides, carbonyls and RuO₄), all four methods put the way from the gaseous precursor to the film too far uphill, by a mean 1.6 to 1.9 eV a molecule (47% to 57% of the mean size). Their spread doesn't show this error, and how it's shared among the steps is unknown.", "A random 162 steps were searched again on PET-MAD alone, about three times as hard and from another seed. In rev-vdW-DF2 its top was over 0.1 eV lower (about 14% of a typical barrier) in 24, and that much higher in 11. Only 10 of the lower ones were converged saddles that lead to the products, and those were at most 0.5 eV lower.", "As a test of the program alone, VASP made r²SCAN+rVV10 single points on the same structures for 1099 steps of smaller fragments without spin. Its barriers differed from our DFT code's by a mean 0.004 eV (0.6% of their mean size), and by at most 0.03."], "outcome": "The top is a saddle that was converged on DFT's forces, with a negative curvature along its mode. DFT relaxations from its two sides gave the structures before and after it. Those could stop at 0.05 eV/Å, so either may be a shelf and no true minimum.", "top_above_the_reactants_eV": {"rev-vdW-DF2": 0.24, "r²SCAN+rVV10": 0.33, "optB88-vdW": 0.28, "RPBE": 0.16, "range": "0.17 eV, 67% of their mean size (0.09 eV without RPBE)"}, "reaction_energy_eV": {"rev-vdW-DF2": -0.13, "r²SCAN+rVV10": -0.21, "optB88-vdW": -0.03, "RPBE": -0.24, "range": "0.21 eV, 138% of their mean size (0.18 eV without RPBE)", "signs": "too near zero to tell"}, "rates": {"about": "By transition-state theory, at kT/h over the highest in free energy of the top and the two sides, with no tunnelling, diffusion or count of equivalent paths. Where two fragments meet, a constant is per site, and is to be multiplied by both coverages. The adsorbate's atoms vibrate harmonically on a rigid slab, with imaginary modes and those under 50 cm⁻¹ raised to that, which understates the entropy of what is loosely bound.", "°C": [200, 300, 400], "forward": {"rev-vdW-DF2_zero_point_change_to_the_top_eV": -0.01, "rev-vdW-DF2_prefactor_over_the_top_at_300_°C_per_s": "3.8e+12", "log10_rate_constant_per_s": {"rev-vdW-DF2": [10.1, 10.6, 10.9], "r²SCAN+rVV10": [9.2, 9.8, 10.2], "optB88-vdW": [9.7, 10.2, 10.6], "RPBE": [11.0, 11.3, 11.5], "range": [1.8, 1.5, 1.3], "range_without_RPBE": [0.9, 0.8, 0.7]}}, "backward": {"rev-vdW-DF2_zero_point_change_to_the_top_eV": -0.01, "rev-vdW-DF2_prefactor_over_the_top_at_300_°C_per_s": "2.9e+12", "log10_rate_constant_per_s": {"rev-vdW-DF2": [8.6, 9.3, 9.8], "r²SCAN+rVV10": [6.8, 7.8, 8.5], "optB88-vdW": [9.3, 9.9, 10.3], "RPBE": [8.2, 9.0, 9.5], "range": [2.5, 2.1, 1.8], "range_without_RPBE": [2.5, 2.1, 1.8]}}}, "in_rev-vdW-DF2": {"apart": {"Al(CH3CH(CH2)CH3)(Cp)*": "Al to 2 Al and 1 Cu; C to 1 Al", "Al(CH3CH(CH2)CH3)*": "Al to 5 Al and 1 Cu", "(Cp)*": "C to 1 Al; C to 1 Cu"}, "along_the_path": {"before": {"eV_against_the_top_on_the_structures_mesh": -0.15, "parting_Al1–C19_Å": 2.38, "bonded": "Al to 1 Al and 1 Cu; C to 1 Al"}, "top": {"eV_against_the_top_on_the_structures_mesh": 0.0, "parting_Al1–C19_Å": 2.88, "bonded": "Al to 2 Al and 1 Cu; C to 1 Al (×2)"}, "after": {"eV_against_the_top_on_the_structures_mesh": -0.2, "parting_Al1–C19_Å": 3.95, "bonded": "Al to 5 Al and 1 Cu; C to 1 Al (×2)"}}, "at_the_top": {"bonds_to_the_slab_Å": {"Al1–Cu(s)": [2.37], "Al1–Al(s)": [2.85, 2.9], "C15–Al(s)": [2.31], "C17–Al(s)": [2.25]}, "own_bonds_Å": {"Al1–C2": 2.0, "C2–C5": 1.53, "C5–C7": 1.53, "C5–C11": 1.53, "C15–C17": 1.45, "C17–C19": 1.43, "C19–C21": 1.41, "C15–C23": 1.41, "C21–C23": 1.41}, "bader_charge_e": -0.05, "bader_charges_e": {"Al1": 1.34, "C2": -0.68, "C5": 0.08, "C7": 0.03, "C11": 0.02, "C15": -0.28, "C17": -0.34, "C19": -0.13, "C21": -0.1, "C23": -0.05}, "work_function_eV": {"clean": 4.58, "with_it": 4.28}, "d_band_centre_of_the_bonded_atoms_when_clean_eV": -3.3, "largest_move_of_a_slab_atom_Å": 0.17, "wavenumbers_cm-1": "85i 35 42 53 64 71 81 96 113 119 147 166 187 242 244 280 347 370 416 557 591 595 636 714 745 764 807 809 819 836 871 898 932 943 977 989 1007 1045 1050 1058 1108 1143 1154 1186 1238 1284 1298 1324 1345 1346 1363 1379 1410 1430 1433 1437 1448 1454 2795 2893 2914 2932 2939 2974 2994 3000 3006 3079 3089 3111 3125 3133", "structure_Å": "Al1 0.00 0.00 1.37; C2 -0.90 0.72 3.00; H3 -0.84 1.82 2.86; H4 -0.24 0.49 3.86; C5 -2.34 0.34 3.37; H6 -2.99 0.54 2.49; C7 -2.87 1.22 4.51; H8 -3.91 0.97 4.75; H9 -2.26 1.07 5.42; H10 -2.82 2.28 4.24; C11 -2.47 -1.15 3.71; H12 -1.81 -1.42 4.54; H13 -2.22 -1.78 2.84; H14 -3.50 -1.39 4.01; C15 3.15 -2.96 2.11; H16 3.97 -3.62 1.85; C17 1.75 -3.34 2.20; H18 1.37 -4.36 2.13; C19 1.07 -2.25 2.82; H20 0.02 -2.27 3.12; C21 2.00 -1.23 3.07; H22 1.81 -0.29 3.58; C23 3.27 -1.66 2.63; H24 4.20 -1.08 2.67; Al(s) -0.57 -1.86 -0.71; Cu(s) 1.55 -0.42 -0.37; Al(s) 1.51 2.05 -0.01; Al(s) 2.11 -2.76 0.05"}}, "notes": ["Whatever has over nine atoms other than H is in a wider cell than the rest. Each energy is taken against its own cell's clean slab."], "run_times": ["a search for a fragment's poses with the learned potential PET-MAD (120 atoms): 1,614 s on 16 vCPUs (AMD EPYC).", "a search for a step's saddles with the learned potential PET-MAD (120 atoms): 2,007 s on 16 vCPUs (Intel Xeon).", "rev-vdW-DF2 search for a saddle and its ends in our DFT code, with the learned potential PET-MAD choosing the steps, 2 runs (120 atoms): 1,007 to 1,851 s each on 16 vCPUs (AMD EPYC, Intel Xeon).", "rev-vdW-DF2 relaxation of a slab in our DFT code (96 atoms): 142 s on 16 vCPUs (Intel Xeon).", "rev-vdW-DF2 single point on a slab in our DFT code, with a search for lower electronic states, 3 runs (96 to 120 atoms): 40 to 200 s each on 16 vCPUs (AMD EPYC, Intel Xeon).", "r²SCAN+rVV10 single point on a slab in our DFT code, with a search for lower electronic states, 2 runs (96 to 120 atoms): 136 to 541 s each on 16 vCPUs (Intel Xeon).", "optB88-vdW single point on a slab in our DFT code, with a search for lower electronic states, 2 runs (96 to 120 atoms): 31 to 65 s each on 16 vCPUs (AMD EPYC, Intel Xeon).", "RPBE single point on a slab in our DFT code, with a search for lower electronic states, 2 runs (96 to 120 atoms): 27 to 42 s each on 16 vCPUs (AMD EPYC).", "searches for saddles and their ends with a learned potential, and not DFT (120 atoms): 30 s on one shared H100.", "rev-vdW-DF2 force constants of an adsorbate by finite differences in our DFT code, 4 runs (120 atoms): 691 to 2,378 s each on 16 vCPUs (AMD EPYC, Intel Xeon)."]}